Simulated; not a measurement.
{"formula": "Zr3AuO", "space_group": "Cmcm", "property": "electric field gradients and quadrupole couplings", "method": {"name": "r²SCAN", "program": "dft", "known_error": "These runs use's own PAW data, which differ from the ground state's."}, "notes": ["The gradients are for atoms at rest. Vzz is the tensor's principal value of largest size. A coupling is the size of eQVzz/h, for the isotope's tabulated quadrupole moment Q (Stone, IAEA, INDC(NDS)-0833, 2021). A site's number counts its element's sites in the structure's order.", "Spin–orbit coupling is left out, which can move the gradients at and beside Au. In our tests it moved some heavy elements' by next to nothing, and Bi's in Bi₂Se₃ by over half."], "caution": "Some of these results are doubtful; see the notes after them.", "values": {"sites": {"Zr1": {"Vzz_1e21_V_per_m2": -8.22, "asymmetry": 0.5, "isotope": "91Zr", "quadrupole_coupling_size_MHz": 35.0, "highest_NQR_line_MHz": 10.0}, "Zr2": {"Vzz_1e21_V_per_m2": 1.16, "asymmetry": 0.92, "isotope": "91Zr", "quadrupole_coupling_size_MHz": 4.93, "highest_NQR_line_MHz": 1.32}, "Au": {"Vzz_1e21_V_per_m2": 34.5, "asymmetry": 0.35, "Vzz_axis": "along a", "isotope": "197Au", "quadrupole_coupling_size_MHz": 456, "highest_NQR_line_MHz": 233}, "O": {"Vzz_1e21_V_per_m2": -0.73, "asymmetry": 0.09, "isotope": "17O", "quadrupole_coupling_size_MHz": 0.451, "highest_NQR_line_MHz": 0.135}}}, "structure": {"cell": {"a": 3.422, "b": 11.325, "c": 9.029}, "sites": [["Zr", "4c", 0, 0.0491, 0.25], ["Zr", "8f", 0, 0.3729, 0.0469], ["Au", "4c", 0, 0.754, 0.25], ["O", "4a", 0, 0, 0]], "relaxed_in": "r²SCAN", "starting_structure": "a calculated one, made by putting other elements into a structure from the Materials Project or the Crystallography Open Database and relaxing it with the learned potential PET-OMat"}, "ground_state": {"method": "r²SCAN", "program": "dft", "energy_above_hull_meV_per_atom": 0, "magnetic_order": "none"}, "notes_on_the_results": {"notes": ["By Löwdin's projections in the DFT code, Au's d orbitals hold 9.46 electrons, and dxy + dx²−y² − (dxz + dyz)/2 − dz² is −0.05, with z along the axis of Vzz. These counts move charge from anions to cations, so they compare only between sites with like neighbours, and to about 0.03 electron. A positive imbalance makes Vzz more positive, but uneven p orbitals, which aren't counted, often outweigh it.", "The gradient at Au is less sure than the known error says. Those of linear gold(I) were 11 to 38% too small, and those of square-planar gold(III) up to 1.9 mm/s off, most of all where the measured one is near zero.", "At Zr1, Zr2 and O, a coarser mesh of k-points may change the gradient by up to a quarter, or by 0.04 × 10²¹ V/m² where it is small.", "Where the asymmetry is near 1, Vzz's sign and axis say little."]}, "run_times": {"this_property": ["r²SCAN single point with electric field gradients (10 atoms, 2,304 k-points): 4.2 min on 4 vCPUs (Intel Xeon).", "r²SCAN single point with electric field gradients on a coarser k-mesh as a check (10 atoms, 1,176 k-points): 55 s on 4 vCPUs (Intel Xeon).", "r²SCAN single point (10 atoms, 576 k-points): 39 s on 4 vCPUs (AMD EPYC).", "Together these used 23 vCPU-minutes."]}}